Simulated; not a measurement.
{"formula": "Sr8Mg2Zn", "space_group": "C2/m", "property": "electric field gradients and quadrupole couplings", "method": {"name": "r²SCAN", "program": "dft", "known_error": "In our tests on 74 crystals, none a known magnet or with a U, 83 quadrupole couplings lay typically 10% from the measured ones, but small ones can be far off, and in four salts with nearly degenerate d orbitals Fe's Mössbauer splittings were mostly 1.6 to 3 times too large."}, "notes": ["The gradients are for atoms at rest. Vzz is the tensor's principal value of largest size. A coupling is the size of eQVzz/h, for the isotope's tabulated quadrupole moment Q (Stone, IAEA, INDC(NDS)-0833, 2021). A site's number counts its element's sites in the structure's order.", "The remaining notes are on the crystal's structure and ground state.", "r²SCAN can give a metal moments that are too large, or that the real one lacks, and can choose the wrong order."], "caution": "Some of these results are doubtful; see the notes after them.", "values": {"sites": {"Sr1": {"Vzz_1e21_V_per_m2": -2.65, "asymmetry": 0.11, "isotope": "87Sr", "quadrupole_coupling_size_MHz": 19.5, "highest_NQR_line_MHz": 3.25}, "Sr2": {"Vzz_1e21_V_per_m2": -2.77, "asymmetry": 0.12, "isotope": "87Sr", "quadrupole_coupling_size_MHz": 20.5, "highest_NQR_line_MHz": 3.41}, "Sr3": {"Vzz_1e21_V_per_m2": -0.57, "asymmetry": 0.43, "isotope": "87Sr", "quadrupole_coupling_size_MHz": 4.18, "highest_NQR_line_MHz": 0.686}, "Sr4": {"Vzz_1e21_V_per_m2": 1.66, "asymmetry": 0.14, "isotope": "87Sr", "quadrupole_coupling_size_MHz": 12.2, "highest_NQR_line_MHz": 2.03}, "Mg": {"Vzz_1e21_V_per_m2": -0.35, "asymmetry": 0.77, "isotope": "25Mg", "quadrupole_coupling_size_MHz": 1.67, "highest_NQR_line_MHz": 0.459}, "Zn": {"Vzz_1e21_V_per_m2": 2.27, "asymmetry": 0.96, "Vzz_axis": "at 18° to its shortest bond (to Sr)", "isotope": "67Zn", "quadrupole_coupling_size_MHz": 6.68, "highest_NQR_line_MHz": 1.78}}}, "structure": {"cell": {"a": 21.169, "b": 6.028, "c": 7.949, "beta": 107.52}, "sites": [["Sr", "4i", 0.0928, 0, 0.4294], ["Sr", "4i", 0.1513, 0, 0.9628], ["Sr", "4i", 0.2921, 0, 0.7012], ["Sr", "4i", 0.4769, 0, 0.2109], ["Mg", "4i", 0.3162, 0, 0.275], ["Zn", "2a", 0, 0, 0]], "relaxed_in": "r²SCAN", "starting_structure": "a calculated one from the Alexandria database"}, "ground_state": {"method": "r²SCAN", "program": "dft", "energy_above_hull_meV_per_atom": 54, "magnetic_order": "ferromagnetic", "kind_of_order_is_decided_in_this_method": false}, "notes_on_the_results": {"notes": ["The run for the nuclei lost most of the crystal's weak moments, so its values aren't those of the magnetic state.", "At Sr1, Sr2, Sr3, Sr4 and Mg, a coarser mesh of k-points may change the gradient by up to a quarter, or by 0.04 × 10²¹ V/m² where it is small.", "Where the asymmetry is near 1, Vzz's sign and axis say little.", "The remaining notes are on the crystal's structure and ground state.", "The magnetic order is undecided, since the lowest states are too close to rank with confidence."]}, "run_times": {"this_property": ["r²SCAN single point with electric field gradients, 2 runs (11 atoms, spin-polarised): 2.9 min (200 k-points) and 6.4 min (432 k-points) on 16 vCPUs (AMD EPYC)."]}}